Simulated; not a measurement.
{"formula": "Tl5Cu14Se10", "space_group": "C2/m", "property": "orbital make-up of the electronic states", "method": {"name": "r²SCAN, with Löwdin's projections of the states", "program": "our DFT code", "known_error": "In our tests on 61 crystals, our DFT code and VASP agreed within 0.05 eV on a centre and 1 point on a share nine times in ten, but another choice of orbitals often changes a share by 10 to 60% of itself, and typically moves a centre by 0.1 eV, or by 0.3 for an early metal's d and 0.7 for a metal's p."}, "notes": ["Our DFT code projects the states on free atoms' orbitals, made orthogonal by Löwdin's method, and our own script averages over energy, so counts and shares are approximate.", "A shell's centre is the mean energy of the middle 80% of its filled states, over all its element's atoms, and its marks are the means around their 10% and 90% points. Its count includes its share of the bonds, so a formally empty shell has one too.", "Energies are from the Fermi level, and states are counted down to −12 eV, or −17 for Tl 6s, Tl 6p and Se 4p. A shell may have gaps between its marks, so its centre is a mean and needn't be a level. Weight in a distant band can pull a mark far out, and the centre too.", "Densities of states are of both spins, and are converged to about 5%, except beside narrow peaks and in dips. Those at the Fermi level are averaged over about 0.1 eV, so beside a steep edge they take in its tail.", "The rest of the states lies in shells that aren't named, such as most elements' outer s, or in no orbital, as between the atoms. Most metals' empty p shells aren't projected on, so their neighbours' counts and shares take in part of that weight.", "These states are calculated without spin–orbit coupling, which would split Se 4p and Tl 6p."], "values": {"filled_shells": {"Tl 6s": {"electrons_per_atom": 1.9, "centre_eV": -5.47, "lower_mark_eV": -7.2, "upper_mark_eV": -2.8}, "Tl 6p": {"electrons_per_atom": 1.0, "centre_eV": null, "lower_mark_eV": null, "upper_mark_eV": -0.9}, "Cu 3d": {"electrons_per_atom": 9.8, "centre_eV": -2.56, "lower_mark_eV": -4.1, "upper_mark_eV": -1.3}, "Se 4p": {"electrons_per_atom": 4.8, "centre_eV": -3.69, "lower_mark_eV": -6.3, "upper_mark_eV": -0.7}}, "states_at_the_fermi_level_per_eV_per_atom": 0.28, "mean_states_per_eV_per_atom_in_ranges_from_the_fermi_level": {"−1.5 to 0 eV": 0.71, "−0.3 to 0 eV": 0.35, "0 to 0.3 eV": 0.12, "0 to 1.5 eV": 0.16}, "shares_at_the_fermi_level_percent": {"Se 4p": 54, "Cu 3d": 39, "Tl 6p": 3, "Tl 6s": 1, "the rest": 3}, "states_at_the_fermi_level_per_eV_per_atom_of_its_element": {"Tl 6s": 0.018, "Tl 6p": 0.045, "Cu 3d": 0.22, "Se 4p": 0.44}}, "structure": {"cell": {"a": 18.47, "b": 3.893, "c": 18.451, "beta": 118.82}, "sites": [["Tl", "2a", 0, 0, 0], ["Tl", "4i", 0.1122, 0, 0.5991], ["Tl", "4i", 0.2234, 0, 0.1772], ["Cu", "4i", 0.0259, 0, 0.2168], ["Cu", "4i", 0.0893, 0, 0.3792], ["Cu", "4i", 0.1896, 0, 0.9507], ["Cu", "4i", 0.3044, 0, 0.532], ["Cu", "4i", 0.3652, 0, 0.6858], ["Cu", "4i", 0.4218, 0, 0.1277], ["Cu", "4i", 0.4785, 0, 0.2816], ["Se", "4i", 0.1125, 0, 0.794], ["Se", "4i", 0.226, 0, 0.3845], ["Se", "4i", 0.3354, 0, 0.9813], ["Se", "4i", 0.429, 0, 0.8317], ["Se", "4i", 0.4548, 0, 0.5709]], "relaxed_in": "r²SCAN", "starting_structure": "a measured one from the Crystallography Open Database"}, "ground_state": {"method": "r²SCAN", "program": "our DFT code", "energy_above_hull_meV_per_atom": 15, "magnetic_order": "none"}, "notes_on_the_results": {"notes": ["Part of Tl 6p lies far down, among the s bands, which pull its lower mark down to −13.9 eV, and can pull its centre too, which comes out at −5.07 eV, so neither is given as a value.", "Within 1.5 eV of the Fermi level the density of states, per eV and atom and averaged over about 0.1 eV, is highest (1.03) at −1.10 eV. Unaveraged, it is under 0.002, as in a gap or a very light band, from about +0.23 to +0.53 eV.", "The remaining notes are on the crystal's structure and ground state.", "The ground state's Fermi level lies about 0.2 eV below a gap of about 0.3 eV, with 1 hole between them for every 29 atoms."]}, "run_times": {"this_property": ["Our DFT code, r²SCAN single point with density of states (29 atoms, 9×9×9 k-mesh, 17×17×17 k-mesh for the density of states): 20 min on 16 vCPUs (AMD EPYC)."]}}